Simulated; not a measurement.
{"formula": "Rb2GeI2Cl2", "space_group": "I4/mmm", "property": "relaxed structure and formation energy", "method": {"name": "r²SCAN+rVV10", "program": "dft"}, "notes": ["A learned potential took the relaxation's first steps, and DFT finished it. No distortion of lower symmetry was looked for, except any that an order of spins or orbitals brings, so the crystal may be unstable against one.", "The values with spin–orbit coupling rest on a further run, with no atom moved. All the others leave it out.", "The hull is built from a list of measured and predicted phases of these elements, in the same method. Most of those were relaxed by a learned potential and then loosely by DFT, which in a few left the potential's cell as it was.", "The formation energy is relative to bcc Rb, diamond Ge, solid I₂ and Cl₂ molecules.", "Our list of phases has no other structure of this formula, so none was compared.", "The gap of a halide in r²SCAN+rVV10 is typically 25 to 35% too narrow, by our tests."], "values": {"formation_energy_eV_per_atom": -1.451, "energy_above_hull_meV_per_atom": 0, "cohesive_energy_eV_per_atom": 3.06, "band_gap_eV": 1.64, "gap_is_direct": true, "least_direct_gap_eV": 1.64, "density_g_per_cm3": 3.83, "volume_Å3_per_atom": 35.2, "magnetic_order": "none", "formation_energy_with_spin_orbit_eV_per_atom": -1.443, "band_gap_with_spin_orbit_eV": 1.58, "least_direct_gap_with_spin_orbit_eV": 1.58, "dimensions_of_bonding": 3, "is_polar": false, "nearest_neighbours_Å": {"Ge–Cl": 2.62, "Ge–I": 3.0, "Rb–Cl": 3.48}, "neighbours": {"Rb": "4 Cl at 3.48 Å and 5 I (1 at 3.68 and 4 at 3.77 Å)", "Ge": "4 Cl at 2.62 Å and 2 I at 3.00 Å [GeCl₄I₂ octahedron]", "I": "1 Ge at 3.00 Å and 5 Rb (1 at 3.68 and 4 at 3.77 Å)", "Cl": "2 Ge at 2.62 Å (180° apart) and 4 Rb at 3.48 Å"}, "lowest_mixture_of_other_formulas": [{"formula": "RbGeI3", "space_group": "P2_12_12_1", "share_of_atoms": 0.476, "formation_energy_eV_per_atom": -0.89, "structure_is_from": "the Materials Project"}, {"formula": "RbCl", "space_group": "Pm-3m", "share_of_atoms": 0.286, "formation_energy_eV_per_atom": -2.282, "structure_is_from": "the Materials Project"}, {"formula": "RbGeCl3", "space_group": "P2_1/m", "share_of_atoms": 0.238, "formation_energy_eV_per_atom": -1.565, "structure_is_from": "the Materials Project"}], "energy_above_that_mixture_meV_per_atom": -2}, "structure": {"cell": {"a": 5.241, "c": 17.941}, "sites": [["Rb", "4e", 0, 0, 0.372], ["Ge", "2a", 0, 0, 0], ["I", "4e", 0, 0, 0.1671], ["Cl", "4c", 0, 0.5, 0]], "relaxed_in": "r²SCAN+rVV10", "before_relaxation": {"source": "a calculated one from the Open Quantum Materials Database", "space_group": "I4/mmm", "cell": {"a": 5.332, "c": 18.329}, "sites": [["Rb", "4e", 0, 0, 0.37], ["Ge", "2a", 0, 0, 0], ["I", "4e", 0, 0, 0.1654], ["Cl", "4c", 0, 0.5, 0]]}}, "notes_on_the_results": {"notes": ["Through its 2 I and 4 Cl, Ge shares corners with 4 Ge (Ge–Cl–Ge 180°). That count leaves out Rb.", "The RbCl in the mixture lies 5 meV per atom below its usual form, which is in space group Fm-3m (COD 9009736).", "The relaxed crystal is itself among the listed phases, one from OQMD.", "No moments survive from a start with parallel spins.", "The band gap is direct, at the zone-boundary point k = (0.5, 0.5, 0). Here k is in the reciprocal axes of the conventional cell."], "on_the_method": {"known_error": "On compounds with a large volume per atom in our tests, it missed measured formation enthalpies by 0.06 eV per atom and volumes by 1.7% on average. Its competing phases and elements may have used any of our builds. Put on one zero, their energies agreed within 0.13 meV per atom in nine of ten, but about one magnetic run in fifty ended in another state."}}, "run_times": {"relaxation_and_ground_state": ["The learned potential PET-MAD, first guess at the structure, which DFT may not use (7 atoms): 13 s on 4 vCPUs (AMD EPYC).", "r²SCAN+rVV10 single point, 2 runs (7 atoms): 3 s (32 k-points) and 4 s (36 k-points, spin-polarised) on 4 vCPUs (AMD EPYC).", "r²SCAN+rVV10 relaxation (7 atoms, 36 k-points, 6 steps): 13 s on 4 vCPUs (Intel Xeon).", "r²SCAN+rVV10 relaxation (7 atoms, 147 k-points, 5 steps): 7 s on 16 vCPUs (Intel Xeon).", "r²SCAN+rVV10 single point with band energies, 2 runs (7 atoms, 36 k-points): 4 s (bands at 16 k-points) and 15 s (bands at 51 k-points) on 4 vCPUs.", "r²SCAN+rVV10+SOC single point with band energies (7 atoms, 32 k-points, bands at 7 k-points): 6 s on 4 vCPUs (AMD EPYC).", "Together these used 5.7 vCPU-minutes."]}}